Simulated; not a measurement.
{"formula": "NbAs", "space_group": "I4_1md", "property": "relaxed structure and formation energy", "method": {"name": "r²SCAN", "program": "our DFT code", "known_error": "On compounds other than oxides and halides in our tests, it missed measured formation enthalpies by 0.06 eV per atom and volumes by 1.6% on average."}, "notes": ["A learned potential took the relaxation's first steps, and DFT finished it. No distortion of lower symmetry was looked for, except any that an order of spins or orbitals brings, so the crystal may be unstable against one.", "The hull is built from a list of measured and predicted phases of these elements, in the same method. Most of those were relaxed by a learned potential and then loosely by DFT, which in a few left the potential's cell as it was.", "In our tests the cohesive energies of 22 transition metals missed by 0.4 eV per atom on average, and a compound carries its elements' errors in proportion.", "The formation energy is relative to bcc Nb and black As (not its usual form)."], "caution": "Some of these results are doubtful; see the notes after them.", "values": {"formation_energy_eV_per_atom": -0.792, "energy_above_hull_meV_per_atom": 0, "cohesive_energy_eV_per_atom": 5.44, "band_gap_eV": 0.0, "states_at_fermi_level_per_eV_per_atom": 0.06, "unenhanced_sommerfeld_coefficient_mJ_per_K2_per_mol_of_atoms": 0.15, "density_g_per_cm3": 7.92, "volume_Å3_per_atom": 17.58, "magnetic_order": "none", "dimensions_of_bonding": 3, "is_polar": true, "nearest_neighbours_Å": {"Nb–As": 2.62}, "neighbours": {"Nb": "6 As (2 at 2.62 and 4 at 2.63 Å) and 8 Nb (4 at 3.41 and 4 at 3.46 Å) [NbAs₆ trigonal prism]", "As": "6 Nb (2 at 2.62 and 4 at 2.63 Å)"}, "lowest_mixture_of_other_formulas": [{"formula": "Nb5As4", "space_group": "I4/m", "share_of_atoms": 0.75, "formation_energy_eV_per_atom": -0.711, "structure_is_by_analogy": true}, {"formula": "NbAs2", "space_group": "C2/m", "share_of_atoms": 0.25, "formation_energy_eV_per_atom": -0.608, "structure_is_from": "the Materials Project"}], "energy_above_that_mixture_meV_per_atom": -107}, "measured": ["Measured at an unlisted temperature: a = 3.452 Å and c = 11.680 Å (Nature (London) 203, 512, 1964; COD 1537320). The relaxed volume is 1.1% larger. In the measured cell, the relaxed fractional coordinates put every atom within 0.02 Å of its measured place.", "The measured topological class is that of a semimetal whose bands touch, a Weyl semimetal, by angle-resolved photoemission (Xu et al., arXiv:1504.01350, 2015).", "The measured heat capacity is 23.04 J/(K·mol of atoms), at 300 K, by thermal relaxation calorimetry (Luo et al., arXiv:1510.08538, 2015).", "The measured highest Raman-active phonon that isn't an LO mode is 268 cm⁻¹, at room temperature, by Raman spectroscopy, on a single crystal (Liu et al., arXiv:1603.05741, 2016).", "The measured Sommerfeld coefficient is 0.09 ± 0.01 mJ/K² per mole of formula units, below 7 K, by thermal relaxation calorimetry, on three single crystals together (Luo et al., arXiv:1510.08538, 2015).", "Measured: Sommerfeld coefficient 0.045 mJ/(K² mol of atoms) (give or take 0.01, below 7 K, by thermal relaxation calorimetry, on three single crystals together).", "Measured: band gap 0 eV (metallic, no gap).", "Measured: density 7.93 g/cm³ (tetragonal).", "Measured: volume 17.39 Å³/atom (diffraction)."], "structure": {"cell": {"a": 3.458, "c": 11.763}, "sites": [["Nb", "4a", 0, 0, 0], ["As", "4a", 0, 0, 0.4178]], "relaxed_in": "r²SCAN", "before_relaxation": {"source": "a measured one from the Crystallography Open Database", "space_group": "I4_1md", "cell": {"a": 3.452, "c": 11.68}, "sites": [["Nb", "4a", 0, 0, 0], ["As", "4a", 0, 0, 0.416]]}}, "notes_on_the_results": {"notes": ["The states at the Fermi level are averaged over about 0.1 eV. Its bands overlap so little that this average may be what gives it most of them, so they and the Sommerfeld coefficient are only rough.", "Only estimates put some other structures of this formula higher, so one may still be lower. They rest partly on a stored DFT result in ABINIT's r²SCAN, shifted by a fit to the scale of our DFT code's r²SCAN, and partly on a structure that a learned potential relaxed, and DFT didn't. The nearest are in space groups P-6m2 and Pnma, and are estimated to lie about 5 and 55 meV per atom higher.", "The relaxed crystal is itself among the listed phases, one from the Materials Project, and the Materials Project or the COD lists a sample in its space group.", "No lower state came from starting with parallel spins.", "It has no gap, as the valence and conduction bands overlap, by at least 0.11 eV.", "Its bands, in r²SCAN, touch or overlap only slightly, and that functional can close a real gap."]}, "run_times": {"relaxation_and_ground_state": ["Our DFT code, r²SCAN single point, 4 runs (4 atoms): from 4 s (512 k-points, light settings) to 19 s (512 k-points, spin-polarised, light settings) on 4 vCPUs (Intel Xeon), summing to 42 s.", "Our DFT code, r²SCAN relaxation, 2 runs (4 atoms): 11 s (243 k-points, 5 steps) and 16 s (512 k-points, 4 steps) on 4 vCPUs (Intel Xeon).", "Our DFT code, r²SCAN relaxation (4 atoms, 3,087 k-points, 5 steps): 29 s on 16 vCPUs (Intel Xeon).", "Our DFT code, r²SCAN single point with band energies, 3 runs (4 atoms, 800 k-points): from 7 s (bands at 44 k-points) to 17 s (bands at 283 k-points) on 4 vCPUs (Intel Xeon), summing to 31 s.", "Our DFT code, r²SCAN single point with band energies (4 atoms, 800 k-points, bands at 849 k-points): 14 s on 16 vCPUs (Intel Xeon).", "Together these used 18 vCPU-minutes."]}}